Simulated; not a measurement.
{"formula": "Zn8Se7S", "space_group": "F-43m", "property": "Seebeck coefficient against doping and temperature", "of": {"carriers": "electrons"}, "method": {"name": "Boltzmann equation at a constant relaxation time, on HSE06's bands with spin–orbit coupling, as our own script fitted them to its levels and r²SCAN's", "program": "The DFT code and BoltzTraP2 26.3.1"}, "notes": ["BoltzTraP2 interpolated the bands from 38 k-points that symmetry leaves distinct, and misses further points near the edges by about 3 meV.", "Each mass is that of one parabolic band with as many electrons and the same conductivity or Seebeck coefficient.", "While one sign of carrier conducts, the coefficient depends on how the relaxation time changes with energy, and not on its length. The second set of values has scattering in proportion to the density of states, which in doped crystals missed measurements by more, nearly always falling short, and sometimes had the wrong sign.", "The highest power factor is sought among the dopings of 10¹⁷ to 10²¹ per cm³ that give the coefficient the carriers' own sign, and leave the Fermi level within 0.5 eV of the gap.", "Doping only moves the Fermi level in the static crystal's bands, which is crude at 10²¹ per cm³. Phonon drag and polarons are left out, and whether the crystal can be so doped or so heated isn't calculated.", "The remaining notes are on the crystal's structure and ground state.", "The gap in r²SCAN is typically 20 to 30% too narrow, by our tests."], "caution": "Some of these results are doubtful; see the notes after them.", "values": {"net_doping_per_cm3": [1e+18, 1e+19, 1e+20, 1e+21], "seebeck_coefficient_microvolt_per_K": {"300 K": [-249, -90, -24, null], "600 K": [-338, -157, -47, null], "900 K": [-393, -205, -70, null]}, "seebeck_coefficient_with_scattering_by_density_of_states_microvolt_per_K": {"300 K": [-200, -57, -7, null], "600 K": [-285, -110, -16, null], "900 K": [-336, -150, -27, null]}, "conductivity_over_relaxation_time_1e18_per_ohm_m_s": {"300 K": [0.19, 1.8, 13, null], "600 K": [0.18, 1.7, 13, null], "900 K": [0.16, 1.6, 13, null]}, "fermi_level_above_the_conduction_band_bottom_eV": {"300 K": [0.0, 0.11, 0.44, null], "600 K": [-0.07, 0.08, 0.44, null], "900 K": [-0.16, 0.05, 0.42, null]}, "conductivity_mass_in_electron_masses": {"300 K": [0.15, 0.16, 0.21, null], "600 K": [0.16, 0.17, 0.22, null], "900 K": [0.17, 0.18, 0.22, null]}, "seebeck_mass_in_electron_masses": {"300 K": [0.14, 0.15, 0.17, null], "600 K": [0.15, 0.15, 0.17, null], "900 K": [0.15, 0.15, 0.17, null]}, "highest_power_factor_over_relaxation_time_1e10_W_per_m_K2_s": {"300 K": 1.5, "600 K": 4.2, "900 K": 7.5}, "doping_at_that_power_factor_per_cm3": {"300 K": 5e+18, "600 K": 1e+19, "900 K": 3e+19}, "seebeck_coefficient_at_that_power_factor_microvolt_per_K": {"300 K": -132, "600 K": -136, "900 K": -138}, "gap_of_these_bands_eV": 2.34}, "structure": {"cell": {"a": 11.264}, "sites": [["Zn", "16e", 0.1252, 0.1252, 0.1252], ["Zn", "16e", 0.6216, 0.6216, 0.6216], ["Se", "4a", 0, 0, 0], ["Se", "24g", 0.5006, 0.25, 0.25], ["S", "4b", 0.5, 0.5, 0.5]], "relaxed_in": "r²SCAN", "starting_structure": "an ordered model of a disordered alloy, made by putting other elements into a structure from the Materials Project or the Crystallography Open Database and relaxing it with the learned potential PET-OMat"}, "ground_state": {"method": "r²SCAN", "program": "dft", "energy_above_hull_meV_per_atom": 5, "magnetic_order": "none"}, "notes_on_the_results": {"notes": ["The bands are r²SCAN's, corrected by a fit to HSE06's own levels at 33 k-points. Near the edges the fit misses a point that is left out of it by about 1 meV, on average.", "The bands have a gap of 2.34 eV, against a gap of 1.80 eV in r²SCAN with spin–orbit coupling.", "Within 0.3 eV of their bottom, the conduction bands have minima at Γ (one valley).", "A null Seebeck coefficient at one doping is where the Fermi level would lie over 0.5 eV beyond the gap, which wasn't calculated."], "on_the_method": {"known_error": "In our only tests with gaps over 1 eV in r²SCAN, on three oxides and TiCoSb, whose gaps reach 2.2 eV, it fell short of all 14 measured coefficients, typically by a third."}}, "run_times": {"this_property": ["r²SCAN+SOC single point with band energies, 4 runs (16 atoms, 3×3×3 k-mesh): from 15 s (bands at 3 k-points) to 33 s (bands at 32 k-points) on 16 vCPUs (AMD EPYC), summing to 89 s.", "r²SCAN+SOC single point with band energies (16 atoms, 3×3×3 k-mesh, bands at 2 k-points): 23 s on 4 vCPUs (AMD EPYC).", "Gaussian-process model of a hybrid's correction to the bands, 3 runs: 1 s each on 4 vCPUs (AMD EPYC), summing to 3 s.", "HSE06+SOC single point with band energies, 5 runs (16 atoms, 16 k-points, bands at 6 k-points, light settings): 2.2 to 2.8 min each on 32 vCPUs (AMD EPYC), summing to 12 min.", "BoltzTraP2, band interpolation and Boltzmann transport (16 atoms, 20 bands, 38 irreducible k-points): 7 s on 4 vCPUs (AMD EPYC).", "BoltzTraP2, band interpolation and search for valleys (16 atoms, 20 bands, 38 irreducible k-points): 5 s on 4 vCPUs (AMD EPYC).", "Together these used 7.0 vCPU-hours."]}}